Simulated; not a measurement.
{"formula": "NiRhIr2", "space_group": "C2/m", "property": "magnetic ground state among collinear orders", "method": {"name": "r²SCAN", "program": "dft", "known_error": "On metals of V to Ni other than oxides and halides in our tests, it told rightly whether a magnet has a net moment or is an antiferromagnet in 82 of 96, made strong magnets' net moments 14% too large on average, and gave moments to 13 of 22 that have no magnetic order. Its competing phases and elements may have used any of our builds. Put on one zero, their energies agreed within 0.13 meV per atom in nine of ten, but about one magnetic run in fifty ended in another state."}, "notes": ["The moments are spins alone, and a site's is that within a sphere whose radius is about 0.4 of its atom's shortest bond.", "The values with spin–orbit coupling rest on a further run, with no atom moved and the spins started along c. All the others leave it out.", "Moments that are too large can reverse the polarisation's sign, as they do in iron.", "In our tests r²SCAN made most magnetic metals' net moments too large, a few by over half. A weak moment can be several times too large, and even a large one may not be real."], "caution": "Some of these results are doubtful; see the notes after them.", "structure": {"cell": {"a": 8.768, "b": 2.685, "c": 4.611, "beta": 100.33}, "sites": [["Ni", "2a", 0, 0, 0], ["Rh", "2d", 0, 0.5, 0.5], ["Ir", "4i", 0.2511, 0, 0.7546]], "relaxed_in": "r²SCAN", "starting_structure": "a calculated one from the Alexandria database"}, "values": {"magnetic_order": "ferromagnetic", "kind_of_order_is_decided_in_this_method": true, "net_moment_μB_per_formula_unit": 1.24, "magnetisation_T": 0.27, "site_moments_μB": {"Ni": 0.81, "Rh": 0.23, "Ir": 0.13}, "spin_polarisation_at_fermi_level_percent": -27, "with_spin_orbit": {"sizes_of_spin_moments_μB": {"Ni": 0.8, "Rh": 0.24}, "net_spin_moment_μB_per_formula_unit": 1.25}, "without_it_on_the_same_k_points": {"sizes_of_spin_moments_μB": {"Ni": 0.81, "Rh": 0.23}, "net_spin_moment_μB_per_formula_unit": 1.26}, "list_of_orders": [{"order": "parallel spins", "energy_meV_per_magnetic_atom": 0}, {"order": "spins opposed in none of the Ni–Ni pairs at 2.69 Å, half of the Ni–Rh pairs at 4.57 Å and none of the Ni–Ni pairs at 4.61 Å (0.4 μB on Rh)", "energy_meV_per_magnetic_atom": 12.0}, {"order": "spins opposed in none of the Ni–Ni pairs at 2.69 Å, all of the Ni–Rh pairs at 4.57 Å and none of the Ni–Ni pairs at 4.61 Å (0.4 μB on Rh)", "energy_meV_per_magnetic_atom": 21}]}, "ground_state": {"method": "r²SCAN", "program": "dft", "energy_above_hull_meV_per_atom": 27}, "notes_on_the_results": {"notes": ["By their coarse meshes of k-points, the list's energies can be several meV off.", "The polarisation is averaged over about 0.1 eV, and is negative since it favours the minority spin.", "This is the lowest state found from 11 collinear starts. The list's distances and energies, per Ni, are from rougher runs with fewer k-points, on the structure relaxed from parallel spins. With the two compared states relaxed and with the full k-points, the best other state of short period (spins opposed in none of the Ni–Ni pairs at 2.69 Å, all of Ni–Rh at 4.57 Å and none of Ni–Ni at 4.61 Å) lies 20 meV per Ni higher. An order that turns over less often, as with two layers up and two down, or unevenly, as with one spin in four, lies closer to parallel spins, at +9.8 meV per Ni with the full k-points, but isn't counted as the best other state. The list leaves out further states, from +38 up."]}}